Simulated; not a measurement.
{"formula": "Rb2MnS2", "space_group": "Ibam", "property": "pair of antisites", "of": {"defect": "Mn and Rb on each other's sites", "charge": 0}, "method": {"name": "r²SCAN+rVV10 supercell, relaxed in a fixed cell", "program": "dft", "known_error": "It wasn't checked against measurement; in our tests larger cells changed it by up to 0.52 eV, and may change it by more where the two atoms aren't neighbours or leave their sites."}, "notes": ["Two nearby atoms of unlike elements, from among Mn and Rb, were exchanged in an antiferromagnetic supercell of 60 atoms that repeats every 12.4 Å, and all atoms were relaxed in the fixed cell.", "Only the neutral defect was calculated, though in a crystal with a gap a charged one may cost less.", "The remaining notes are on the crystal's structure and ground state.", "Without a U, the gap in r²SCAN+rVV10 of a compound with moments on an open d shell can be several times too narrow.", "r²SCAN+rVV10 can choose the wrong magnetic order, or give one to a crystal that really has none."], "structure": {"cell": {"a": 7.072, "b": 13.127, "c": 6.184}, "sites": [["Rb", "8j", 0.1561, 0.3516, 0], ["Mn", "4a", 0, 0, 0.25], ["S", "8j", 0.1856, 0.0997, 0]], "relaxed_in": "r²SCAN+rVV10", "starting_structure": "a measured one from the Crystallography Open Database"}, "values": {"energy_to_exchange_two_nearby_atoms_eV": 3.07}, "ground_state": {"method": "r²SCAN+rVV10", "program": "dft", "energy_above_hull_meV_per_atom": 0, "magnetic_order": "antiferromagnetic"}, "notes_on_the_results": {"notes": ["The cheapest pair that stays exchanged is Mn–Rb (5.59 Å), whose exchange takes 3.07 eV.", "The mean distance to the atoms that were nearest to each site goes from 2.41 to 3.05 Å with Rb on Mn's site (4 S) and from 3.40 to 2.96 Å with Mn on Rb's site (2 Mn and 5 S, which end at 2.35 to 4.49 Å). Those atoms are each site's nearest before the swap, and needn't be so afterwards. The distances that shorten by 0.4 Å or more, to under 3.6 Å, are 1 Rb–Rb from 3.80 to 3.39 Å, 1 Mn–S from 3.35 to 2.35 Å, 3 Mn–S from 3.39 to 2.57 Å and 1 S–S from 4.05 to 3.58 Å. In all, 1 Mn, 2 Rb and 4 S move by 0.6 to 1.4 Å.", "The exchanged atoms' moments: Mn +4.1 μB, against +4.1 on its own site. Each is counted in a sphere whose size follows the atom's shortest bond, so part of a change can come from that. The crystal's gap in r²SCAN+rVV10 is 2.64 eV, and the swap leaves no level deep in it, and no free electrons or holes. Its empty levels lie down to about 0.3 eV under the conduction band, and its filled levels lie up to about 0.2 eV above the valence band.", "One Rb lies 6.8 Å away, about as far as the supercell reaches, yet its bond to one Rb, which is 5.6 Å from the defect, goes from 3.80 to 3.63 Å. So the distortion may be that of the defect and its copies together, and a lone one's may differ. A learned potential (PET-OMat) gave DFT its first guesses, and found no other low minimum by pushing the atoms around this pair, leaving aside any in which it goes back. Also relaxed: Mn–Rb (4.99 Å), 0.15 eV higher; Mn–Rb (5.26 Å) from a pushed guess, 0.30 eV higher; Mn–Rb (5.26 Å) from its first guess, 0.32 eV higher. Mn–Rb (3.48 Å) doesn't count, since on relaxing one of the two atoms goes back to its own site. But the exchange of Mn–Rb (3.48 Å) then leaves another defect, with an atom of Mn 3.5 Å from the nearest Mn site. That takes only about 2.4 eV, on the relaxation's k-points and with no further check, so the crystal may disorder more easily than its swap suggests."]}, "run_times": {"this_property": ["The learned potential PET-OMat, relaxations of a supercell with an antisite pair, 2 runs (60 atoms): 36 s (1 defect position) and 62 s (3 defect positions) on 16 vCPUs (AMD EPYC).", "r²SCAN+rVV10 relaxation in a fixed cell, 8 runs (60 atoms, 4 k-points, spin-polarised): from 36 s (4 steps) to 2.4 min (23 steps) on 16 vCPUs (AMD EPYC), summing to 7.2 min.", "r²SCAN+rVV10 single point, 6 runs (60 atoms, spin-polarised): from 18 s (4 k-points) to 52 s (12 k-points) on 16 vCPUs (AMD EPYC), summing to 2.6 min.", "r²SCAN+rVV10 single point, 2 runs (10 atoms, spin-polarised): 12 s (24 k-points) and 18 s (72 k-points) on 4 vCPUs (AMD EPYC).", "Together these used 3.1 vCPU-hours.", "Its runs, timed or not, include those on the perfect crystal."]}}